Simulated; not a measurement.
{"material": "GaAs/Zn₀.₇₅Cd₀.₂₅Se on GaAs(110)", "family": "junctions between semiconductors of different families", "design": {"substrate": "GaAs", "face": "110", "first": "GaAs", "second": "Zn0.75Cd0.25Se"}, "junction": "GaAs/Zn₀.₇₅Cd₀.₂₅Se on GaAs(110)", "substrate": "GaAs", "face": "110", "method": "VASP. Each layer is strained to the substrate's lattice and relaxed in r²SCAN+rVV10. Its band edges are HSE06's, plus the shift that spin–orbit coupling gives the valence edge in r²SCAN. A superlattice of the two, relaxed in r²SCAN, lines them up. An alloy's conduction edge is the centre of its lowest unfolded valley. Its valence edge comes from the centre of its cell's three top levels, split again by the standard three-band formula, with its parents' calculated splitting under this strain and the cell's own strength of spin–orbit coupling.", "check_against_measurements": {"summary": "Against 14 measured junctions between families, the barrier for holes missed by 0.38 eV on average and by up to 0.75. Ten have germanium or its tin alloy as one side, six of them from one laboratory, and all ten steps came out too large in size. Only two join a III–V to a II–VI, and both came out about 0.2 eV too small. The other two, with silicon and copper chloride, came out 0.6 eV too small, and silicon-rich layers were left out of these rules after that was seen. Ten were measured on (001), where the offset depends on the interface's make-up, and all were calculated on (110). Barriers for electrons missed by 0.34 on average, their changes were no better than predicting none, and the gaps weren't scored.", "properties": {"barrier for holes": {"bar": "missed, with values 0.38 eV off on average against a bar of 0.34, though its error in a change is 0.17 where predicting no change has 0.49", "least_change_taken_as_resolved": "0.65 eV"}}, "failed": {"barrier for electrons": "an error in a change of 0.34 eV, against a bar of 0.17 and 0.33 for predicting no change"}}, "limits": "The atoms are at rest and the interfaces abrupt. Each layer is taken as coherent and uniform, whether or not it could be grown so. This method's gaps are mostly too small, by up to about 0.3 eV in cubic III–V compounds, 0.5 in cubic II–VI ones and 0.9 in ZnO, so it can close a narrow gap that is really open. Real interfaces between families mix and dope each other, which is left out. Against the centre of the top levels in cells of 256 atoms, in r²SCAN without spin–orbit coupling, an alloy's valence edge was mostly within 0.04 eV, but up to 0.12 too low in alloys of very unlike anions, whose highest, partly localised level lay up to 0.18 above it. The small cell also mixes the valleys, so the conduction edge can lie 0.3 eV above the cell's lowest level, and is then uncertain by about 0.1.", "definition": "A barrier is the step in energy that a carrier meets in passing from the first layer into the second, as the mean of the superlattice's two interfaces. For electrons it is the second layer's conduction edge less the first's, and for holes the first layer's valence edge less the second's.", "barriers_eV": {"HSE06": {"electrons": -0.148, "holes": 0.81}, "HSE06 with spin–orbit coupling": {"electrons": -0.148, "holes": 0.822}}, "alignment_as_calculated": "of type II, with electrons in the second layer and holes in the first, whose edges lie 1.16 eV apart, though its smaller barrier is near enough to zero for the method's error to change the type", "first_layer": {"material": "GaAs", "cell": "four atoms", "unstrained_a_by_Vegards_law_A": 5.651, "mean_strain_in_plane_percent": 0.0, "strain_along_growth_axis_percent": -0.0, "mean_tensile_stress_in_plane_GPa": -0.0, "mean_bond_lengths_A": {"Ga–As": 2.447}, "band_gap_eV": {"HSE06": 1.412, "HSE06 with spin–orbit coupling": 1.304}, "HSE06_valleys_above_conduction_edge_eV": {"Γ": [-0.0], "L": [0.35, 0.35, 0.35, 0.35], "Δ": [0.62, 0.62, 0.62], "X": [0.65, 0.65, 0.65]}, "r2SCAN_splitting_of_top_two_valence_bands_eV": 0.0, "structure_before_relaxing": {"cell_A": [[3.996, 0.0, 0.0], [0.0, 5.651, 0.0], [0.0, 0.0, 3.996]], "symbols": ["Ga", "As", "Ga", "As"], "positions_A": [[0.0, 0.0, 0.999], [0.0, 1.413, 2.997], [1.998, 2.826, 2.997], [1.998, 4.238, 0.999]]}, "structure_after_relaxing": {"cell_A": [[3.996, 0.0, 0.0], [0.0, 5.651, 0.0], [0.0, 0.0, 3.996]], "symbols": ["Ga", "As", "Ga", "As"], "positions_A": [[0.0, 0.0, 0.999], [0.0, 1.413, 2.997], [1.998, 2.826, 2.997], [1.998, 4.238, 0.999]]}}, "second_layer": {"material": "Zn0.75Cd0.25Se", "cell": "one special quasirandom structure of 32 atoms", "unstrained_a_by_Vegards_law_A": 5.764, "mean_strain_in_plane_percent": -1.96, "strain_along_growth_axis_percent": 1.79, "mean_tensile_stress_in_plane_GPa": -2.0, "mean_bond_lengths_A": {"Cd–Se": 2.605, "Zn–Se": 2.441}, "band_gap_eV": {"HSE06": 2.075, "HSE06 with spin–orbit coupling": 1.978}, "HSE06_valleys_above_conduction_edge_eV": {"Γ": [0.0], "L": [1.52, 1.53, 1.24, 1.23], "X": [1.65, 1.66, 1.4], "Δ": [1.77, 1.78, 1.53]}, "splitting_of_top_two_valence_bands_from_its_parents_under_this_strain_eV": 0.115, "small_cells_own_highest_level_above_the_valence_edge_eV": 0.005, "structure_before_relaxing": {"cell_A": [[7.992, 0.0, 0.0], [0.0, 11.302, 0.0], [0.0, 0.0, 8.249]], "symbols": ["Zn", "Se", "Zn", "Se", "Zn", "Se", "Zn", "Se", "Zn", "Se", "Zn", "Se", "Cd", "Se", "Cd", "Se", "Zn", "Se", "Zn", "Se", "Cd", "Se", "Zn", "Se", "Zn", "Se", "Zn", "Se", "Cd", "Se", "Zn", "Se"], "positions_A": [[0.0, 0.0, 1.031], [0.0, 1.413, 3.093], [1.998, 2.826, 3.093], [1.998, 4.238, 1.031], [0.0, 0.0, 5.156], [0.0, 1.413, 7.218], [1.998, 2.826, 7.218], [1.998, 4.238, 5.156], [0.0, 5.651, 1.031], [0.0, 7.064, 3.093], [1.998, 8.476, 3.093], [1.998, 9.889, 1.031], [0.0, 5.651, 5.156], [0.0, 7.064, 7.218], [1.998, 8.476, 7.218], [1.998, 9.889, 5.156], [3.996, 0.0, 1.031], [3.996, 1.413, 3.093], [5.994, 2.826, 3.093], [5.994, 4.238, 1.031], [3.996, 0.0, 5.156], [3.996, 1.413, 7.218], [5.994, 2.826, 7.218], [5.994, 4.238, 5.156], [3.996, 5.651, 1.031], [3.996, 7.064, 3.093], [5.994, 8.476, 3.093], [5.994, 9.889, 1.031], [3.996, 5.651, 5.156], [3.996, 7.064, 7.218], [5.994, 8.476, 7.218], [5.994, 9.889, 5.156]]}, "structure_after_relaxing": {"cell_A": [[7.992, 0.0, 0.0], [0.0, 11.302, 0.0], [0.0, 0.0, 8.298]], "symbols": ["Zn", "Se", "Zn", "Se", "Zn", "Se", "Zn", "Se", "Zn", "Se", "Zn", "Se", "Cd", "Se", "Cd", "Se", "Zn", "Se", "Zn", "Se", "Cd", "Se", "Zn", "Se", "Zn", "Se", "Zn", "Se", "Cd", "Se", "Zn", "Se"], "positions_A": [[-0.028, 0.055, 1.055], [-0.017, 1.39, 3.101], [1.967, 2.817, 3.054], [1.985, 4.238, 1.042], [-0.028, 0.035, 5.161], [-0.001, 1.353, 7.269], [1.967, 2.811, 7.329], [1.996, 4.008, 5.19], [-0.018, 5.631, 1.057], [-0.003, 7.115, 2.98], [1.981, 8.521, 3.031], [1.998, 10.027, 1.136], [-0.011, 5.665, 5.151], [-0.092, 7.017, 7.376], [1.995, 8.555, 7.294], [1.902, 9.873, 5.052], [4.024, 0.047, 1.061], [4.004, 1.493, 2.992], [6.019, 2.823, 3.075], [6.007, 4.207, 1.06], [4.029, 0.073, 5.177], [3.993, 1.46, 7.39], [6.021, 2.801, 7.336], [5.991, 3.993, 5.2], [4.015, 5.628, 1.06], [3.994, 7.139, 2.991], [6.007, 8.529, 3.061], [5.995, 9.924, 1.039], [4.003, 5.669, 5.154], [4.102, 7.037, 7.373], [6.015, 8.525, 7.32], [6.091, 9.768, 5.192]]}}, "superlattice_before_relaxing": {"cell_A": [[7.992, 0.0, 0.0], [0.0, 11.302, 0.0], [0.0, 0.0, 32.579]], "symbols": ["Ga", "As", "Ga", "As", "Ga", "As", "Ga", "As", "Ga", "As", "Ga", "As", "Ga", "As", "Ga", "As", "Ga", "As", "Ga", "As", "Ga", "As", "Ga", "As", "Ga", "As", "Ga", "As", "Ga", "As", "Ga", "As", "Ga", "As", "Ga", "As", "Ga", "As", "Ga", "As", "Ga", "As", "Ga", "As", "Ga", "As", "Ga", "As", "Ga", "As", "Ga", "As", "Ga", "As", "Ga", "As", "Ga", "As", "Ga", "As", "Ga", "As", "Ga", "As", "Zn", "Se", "Zn", "Se", "Zn", "Se", "Zn", "Se", "Zn", "Se", "Zn", "Se", "Cd", "Se", "Cd", "Se", "Zn", "Se", "Zn", "Se", "Cd", "Se", "Zn", "Se", "Zn", "Se", "Zn", "Se", "Cd", "Se", "Zn", "Se", "Zn", "Se", "Zn", "Se", "Zn", "Se", "Zn", "Se", "Zn", "Se", "Zn", "Se", "Cd", "Se", "Cd", "Se", "Zn", "Se", "Zn", "Se", "Cd", "Se", "Zn", "Se", "Zn", "Se", "Zn", "Se", "Cd", "Se", "Zn", "Se"], "positions_A": [[0.0, 0.0, 0.999], [0.0, 1.413, 2.997], [1.998, 2.826, 2.997], [1.998, 4.238, 0.999], [0.0, 0.0, 4.995], [0.0, 1.413, 6.993], [1.998, 2.826, 6.993], [1.998, 4.238, 4.995], [0.0, 0.0, 8.991], [0.0, 1.413, 10.989], [1.998, 2.826, 10.989], [1.998, 4.238, 8.991], [0.0, 0.0, 12.987], [0.0, 1.413, 14.984], [1.998, 2.826, 14.984], [1.998, 4.238, 12.987], [0.0, 5.651, 0.999], [0.0, 7.064, 2.997], [1.998, 8.476, 2.997], [1.998, 9.889, 0.999], [0.0, 5.651, 4.995], [0.0, 7.064, 6.993], [1.998, 8.476, 6.993], [1.998, 9.889, 4.995], [0.0, 5.651, 8.991], [0.0, 7.064, 10.989], [1.998, 8.476, 10.989], [1.998, 9.889, 8.991], [0.0, 5.651, 12.987], [0.0, 7.064, 14.984], [1.998, 8.476, 14.984], [1.998, 9.889, 12.987], [3.996, 0.0, 0.999], [3.996, 1.413, 2.997], [5.994, 2.826, 2.997], [5.994, 4.238, 0.999], [3.996, 0.0, 4.995], [3.996, 1.413, 6.993], [5.994, 2.826, 6.993], [5.994, 4.238, 4.995], [3.996, 0.0, 8.991], [3.996, 1.413, 10.989], [5.994, 2.826, 10.989], [5.994, 4.238, 8.991], [3.996, 0.0, 12.987], [3.996, 1.413, 14.984], [5.994, 2.826, 14.984], [5.994, 4.238, 12.987], [3.996, 5.651, 0.999], [3.996, 7.064, 2.997], [5.994, 8.476, 2.997], [5.994, 9.889, 0.999], [3.996, 5.651, 4.995], [3.996, 7.064, 6.993], [5.994, 8.476, 6.993], [5.994, 9.889, 4.995], [3.996, 5.651, 8.991], [3.996, 7.064, 10.989], [5.994, 8.476, 10.989], [5.994, 9.889, 8.991], [3.996, 5.651, 12.987], [3.996, 7.064, 14.984], [5.994, 8.476, 14.984], [5.994, 9.889, 12.987], [7.964, 0.055, 17.038], [7.975, 1.39, 19.084], [1.967, 2.817, 19.037], [1.985, 4.238, 17.026], [7.964, 0.035, 21.145], [7.991, 1.353, 23.252], [1.967, 2.811, 23.313], [1.996, 4.008, 21.173], [7.974, 5.631, 17.04], [7.989, 7.115, 18.964], [1.981, 8.521, 19.015], [1.998, 10.027, 17.12], [7.98, 5.665, 21.135], [7.899, 7.017, 23.359], [1.995, 8.555, 23.277], [1.902, 9.873, 21.036], [4.024, 0.047, 17.044], [4.004, 1.493, 18.976], [6.019, 2.823, 19.058], [6.007, 4.207, 17.044], [4.029, 0.073, 21.16], [3.993, 1.46, 23.374], [6.021, 2.801, 23.32], [5.991, 3.993, 21.184], [4.015, 5.628, 17.043], [3.994, 7.139, 18.974], [6.007, 8.529, 19.044], [5.995, 9.924, 17.023], [4.003, 5.669, 21.137], [4.102, 7.037, 23.357], [6.015, 8.525, 23.303], [6.091, 9.768, 21.176], [7.964, 0.055, 25.336], [7.975, 1.39, 27.382], [1.967, 2.817, 27.334], [1.985, 4.238, 25.323], [7.964, 0.035, 29.442], [7.991, 1.353, 31.55], [1.967, 2.811, 31.61], [1.996, 4.008, 29.471], [7.974, 5.631, 25.338], [7.989, 7.115, 27.261], [1.981, 8.521, 27.312], [1.998, 10.027, 25.417], [7.98, 5.665, 29.432], [7.899, 7.017, 31.656], [1.995, 8.555, 31.575], [1.902, 9.873, 29.333], [4.024, 0.047, 25.342], [4.004, 1.493, 27.273], [6.019, 2.823, 27.356], [6.007, 4.207, 25.341], [4.029, 0.073, 29.458], [3.993, 1.46, 31.671], [6.021, 2.801, 31.617], [5.991, 3.993, 29.481], [4.015, 5.628, 25.341], [3.994, 7.139, 27.272], [6.007, 8.529, 27.342], [5.995, 9.924, 25.32], [4.003, 5.669, 29.435], [4.102, 7.037, 31.654], [6.015, 8.525, 31.601], [6.091, 9.768, 29.473]]}, "superlattice_after_relaxing": {"cell_A": [[7.992, 0.0, 0.0], [0.0, 11.302, 0.0], [0.0, 0.0, 32.579]], "symbols": ["Ga", "As", "Ga", "As", "Ga", "As", "Ga", "As", "Ga", "As", "Ga", "As", "Ga", "As", "Ga", "As", "Ga", "As", "Ga", "As", "Ga", "As", "Ga", "As", "Ga", "As", "Ga", "As", "Ga", "As", "Ga", "As", "Ga", "As", "Ga", "As", "Ga", "As", "Ga", "As", "Ga", "As", "Ga", "As", "Ga", "As", "Ga", "As", "Ga", "As", "Ga", "As", "Ga", "As", "Ga", "As", "Ga", "As", "Ga", "As", "Ga", "As", "Ga", "As", "Zn", "Se", "Zn", "Se", "Zn", "Se", "Zn", "Se", "Zn", "Se", "Zn", "Se", "Cd", "Se", "Cd", "Se", "Zn", "Se", "Zn", "Se", "Cd", "Se", "Zn", "Se", "Zn", "Se", "Zn", "Se", "Cd", "Se", "Zn", "Se", "Zn", "Se", "Zn", "Se", "Zn", "Se", "Zn", "Se", "Zn", "Se", "Zn", "Se", "Cd", "Se", "Cd", "Se", "Zn", "Se", "Zn", "Se", "Cd", "Se", "Zn", "Se", "Zn", "Se", "Zn", "Se", "Cd", "Se", "Zn", "Se"], "positions_A": [[-0.019, 0.044, 1.093], [-0.007, 1.528, 3.025], [1.998, 2.932, 3.002], [1.991, 4.271, 0.958], [0.001, 0.086, 5.011], [-0.0, 1.504, 7.011], [1.997, 2.919, 7.015], [1.998, 4.333, 5.015], [-0.001, 0.096, 9.014], [-0.001, 1.504, 11.016], [1.997, 2.919, 11.023], [1.997, 4.33, 9.019], [-0.001, 0.107, 13.026], [-0.003, 1.473, 15.048], [1.995, 2.856, 14.964], [1.996, 4.339, 13.021], [-0.01, 5.638, 1.116], [0.0, 7.157, 3.024], [2.0, 8.568, 3.047], [2.002, 10.028, 1.112], [0.003, 5.75, 5.028], [0.002, 7.161, 7.022], [1.998, 8.572, 7.042], [2.0, 9.974, 5.047], [-0.0, 5.744, 9.012], [-0.0, 7.158, 11.004], [1.997, 8.572, 11.021], [1.998, 9.989, 9.03], [-0.001, 5.754, 13.001], [-0.001, 7.114, 15.012], [1.998, 8.492, 14.932], [1.998, 9.993, 13.013], [4.019, 0.05, 1.145], [4.005, 1.532, 3.063], [5.996, 2.937, 3.045], [6.003, 4.243, 0.995], [3.996, 0.088, 5.034], [3.997, 1.508, 7.021], [5.995, 2.92, 7.024], [5.995, 4.345, 5.038], [3.997, 0.096, 9.014], [3.996, 1.508, 11.005], [5.994, 2.918, 11.024], [5.995, 4.33, 9.024], [3.995, 0.107, 13.003], [3.995, 1.476, 15.011], [5.993, 2.857, 14.954], [5.994, 4.341, 13.017], [4.009, 5.631, 1.081], [3.996, 7.145, 3.006], [5.992, 8.569, 3.0], [5.993, 9.949, 0.986], [3.994, 5.749, 5.02], [3.995, 7.16, 7.018], [5.994, 8.571, 7.018], [5.993, 9.974, 5.012], [3.996, 5.743, 9.012], [3.995, 7.157, 11.008], [5.994, 8.572, 11.022], [5.993, 9.984, 9.019], [3.995, 5.752, 13.009], [3.992, 7.105, 15.03], [5.989, 8.491, 14.952], [5.992, 9.991, 13.024], [7.98, 0.012, 16.968], [7.979, 1.279, 19.069], [1.968, 2.705, 19.033], [1.986, 4.205, 17.061], [7.963, -0.056, 21.136], [7.992, 1.26, 23.236], [1.97, 2.71, 23.282], [1.999, 3.913, 21.152], [7.986, 5.659, 16.924], [7.989, 7.03, 18.95], [1.978, 8.437, 18.964], [1.992, 9.873, 16.983], [7.978, 5.564, 21.111], [7.906, 6.921, 23.332], [1.999, 8.466, 23.22], [1.907, 9.796, 20.979], [3.995, 0.002, 16.907], [3.997, 1.375, 18.915], [6.015, 2.712, 19.002], [5.994, 4.214, 17.044], [4.034, -0.006, 21.128], [3.995, 1.361, 23.352], [6.021, 2.704, 23.275], [5.989, 3.886, 21.132], [3.99, 5.665, 16.965], [3.994, 7.07, 18.98], [6.011, 8.44, 19.044], [5.99, 9.863, 17.029], [4.007, 5.571, 21.12], [4.102, 6.943, 23.335], [6.018, 8.423, 23.279], [6.091, 9.684, 21.165], [7.967, -0.045, 25.312], [7.976, 1.291, 27.356], [1.97, 2.71, 27.297], [1.987, 4.138, 25.292], [7.967, -0.073, 29.416], [7.993, 1.294, 31.513], [1.964, 2.796, 31.614], [1.998, 3.907, 29.426], [7.976, 5.531, 25.311], [7.989, 7.008, 27.245], [1.979, 8.417, 27.281], [1.997, 9.92, 25.378], [7.979, 5.559, 29.424], [7.901, 6.971, 31.635], [1.995, 8.555, 31.609], [1.905, 9.77, 29.299], [4.023, -0.058, 25.318], [4.005, 1.384, 27.256], [6.018, 2.721, 27.311], [6.008, 4.109, 25.3], [4.028, -0.028, 29.455], [3.993, 1.4, 31.666], [6.026, 2.789, 31.637], [5.99, 3.887, 29.441], [4.015, 5.528, 25.315], [3.996, 7.039, 27.248], [6.009, 8.428, 27.307], [5.997, 9.824, 25.292], [4.004, 5.563, 29.409], [4.1, 6.994, 31.608], [6.014, 8.522, 31.618], [6.091, 9.672, 29.431]]}, "run_times": ["r²SCAN+rVV10 relaxation of a strained layer in VASP, 2 runs (4 to 32 atoms): 31 to 2,165 s each on 16 vCPUs (AMD EPYC).", "r²SCAN and HSE06 levels of a strained layer in VASP, 2 runs (4 to 32 atoms): 118 to 1,566 s each on 16 vCPUs (AMD EPYC).", "r²SCAN levels of a strained layer, without and with spin–orbit coupling, in VASP, 2 runs (4 to 32 atoms): 30 to 770 s each on 16 vCPUs (AMD EPYC).", "r²SCAN relaxation of the superlattice in VASP (128 atoms): 2,867 s on 60 vCPUs (AMD EPYC)."]}